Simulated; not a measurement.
{"formula": "RbPbClF2", "space_group": "Cmcm", "property": "effective masses", "method": {"name": "r²SCAN without spin–orbit coupling or phonons, as the bare bands' conductivity masses, averaged over each edge's carriers at 300 K", "program": "The DFT code and BoltzTraP2 26.3.1"}, "notes": ["A carrier's mass is the harmonic mean over directions.", "The distance to the next band is the least at one k-point, among the states within 0.1 eV of the edge.", "Spin–orbit coupling on its heavy atoms can change the masses markedly.", "Coordinates of k are in the reciprocal axes of the conventional cell.", "The remaining notes are on the crystal's structure and ground state.", "Without spin–orbit coupling, the gap in r²SCAN of a halide of Tl or Pb is typically about 10% too narrow.", "With spin–orbit coupling a gap in r²SCAN is usually too narrow, so it needn't be nearer the real one than the gap without."], "caution": "Some of these results are doubtful; see the notes after them.", "structure": {"cell": {"a": 6.081, "b": 13.311, "c": 5.716}, "sites": [["Rb", "4c", 0, 0.1243, 0.25], ["Pb", "4c", 0, 0.4028, 0.25], ["Cl", "4c", 0, 0.7474, 0.25], ["F", "8e", 0.2832, 0, 0]], "relaxed_in": "r²SCAN", "starting_structure": "a calculated one from the Open Quantum Materials Database"}, "values": {"electron_mass_mₑ": 1.2, "electron_masses_by_direction_mₑ": {"along a": 0.89, "along c": 1.3, "along b": 1.8}, "electron_density_of_states_mass_mₑ": 1.9, "effective_density_of_conduction_states_at_300_K_per_cm3": 6.7e+19, "conduction_bottom_at": "near k = (0.38, 0, 0)", "distance_to_the_next_conduction_band_eV": 0.74, "hole_mass_mₑ": 12, "hole_masses_by_direction_mₑ": {"along c": 6.8, "along a": 14, "along b": 30}, "hole_density_of_states_mass_mₑ": 21, "effective_density_of_valence_states_at_300_K_per_cm3": 2.4e+21, "valence_top_at": "near k = (0.5, 0, 0)", "distance_to_the_next_valence_band_eV": 0.0}, "ground_state": {"method": "r²SCAN", "program": "dft", "energy_above_hull_meV_per_atom": 11, "magnetic_order": "none"}, "notes_on_the_results": {"on_the_method": {"known_error": "We have no test on bands as narrow as its holes', whose masses depend strongly on the functional, and whose real carriers often hop as small polarons."}}, "run_times": {"this_property": ["r²SCAN single point with band energies, 2 runs (10 atoms, 48 k-points): 9 s (bands at 2 k-points) and 17 s (bands at 51 k-points) on 4 vCPUs (Intel Xeon).", "r²SCAN single point with band energies, 4 runs (10 atoms, 48 k-points): from 7 s (bands at 259 k-points) to 18 s (bands at 272 k-points) on 16 vCPUs (Intel Xeon), summing to 47 s.", "BoltzTraP2, band interpolation and Boltzmann transport (10 atoms, 7 bands, 550 irreducible k-points): 6 s on 4 vCPUs (AMD EPYC).", "Together these used 15 vCPU-minutes."]}}